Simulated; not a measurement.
{"formula": "Ir5Al", "space_group": "Cmmm", "property": "relaxed structure and formation energy", "method": {"name": "r²SCAN", "program": "dft", "known_error": "On alloys and other crystals with few anions or none in our tests, it missed measured formation enthalpies by 0.05 eV per atom and volumes by 1.5% on average. Its competing phases and elements may have used any of our builds. Put on one zero, their energies agreed within 0.13 meV per atom in nine of ten, but about one magnetic run in fifty ended in another state."}, "notes": ["A learned potential took the relaxation's first steps, and DFT finished it. No distortion of lower symmetry was looked for, except any that an order of spins or orbitals brings, so the crystal may be unstable against one.", "The values with spin–orbit coupling rest on a further run, with no atom moved. All the others leave it out.", "The hull is built from a list of measured and predicted phases of these elements, in the same method. Most of those were relaxed by a learned potential and then loosely by DFT, which in a few left the potential's cell as it was.", "In our tests the cohesive energies of 22 transition metals missed by 0.4 eV per atom on average, and a compound carries its elements' errors in proportion.", "The states at the Fermi level are averaged over about 0.1 eV.", "A label such as Ir1 counts that element's sites, in the structure's order.", "The formation energy is relative to fcc Ir and fcc Al.", "Our list of phases has no other structure of this formula, so none was compared."], "structure": {"cell": {"a": 3.843, "b": 11.608, "c": 3.8}, "sites": [["Ir", "2a", 0, 0, 0], ["Ir", "4i", 0, 0.3343, 0], ["Ir", "4j", 0, 0.1701, 0.5], ["Al", "2c", 0.5, 0, 0.5]], "relaxed_in": "r²SCAN", "before_relaxation": {"source": "a calculated one from the Alexandria database", "space_group": "Cmmm", "cell": {"a": 3.869, "b": 11.679, "c": 3.837}, "sites": [["Ir", "2a", 0, 0, 0], ["Ir", "4i", 0, 0.3334, 0], ["Ir", "4j", 0, 0.1693, 0.5], ["Al", "2c", 0.5, 0, 0.5]]}}, "values": {"formation_energy_eV_per_atom": -0.262, "energy_above_hull_meV_per_atom": 84, "cohesive_energy_eV_per_atom": 6.8, "band_gap_eV": 0.0, "states_at_fermi_level_per_eV_per_atom": 0.82, "unenhanced_sommerfeld_coefficient_mJ_per_K2_per_mol_of_atoms": 1.94, "density_g_per_cm3": 19.36, "volume_Å3_per_atom": 14.12, "magnetic_order": "none", "formation_energy_with_spin_orbit_eV_per_atom": -0.263, "band_gap_with_spin_orbit_eV": 0.0, "states_at_fermi_level_with_spin_orbit_per_eV_per_atom": 0.75, "dimensions_of_bonding": 3, "is_polar": false, "nearest_neighbours_Å": {"Ir–Ir": 2.67, "Ir–Al": 2.7}, "neighbours": {"Ir1": "4 Al at 2.70 Å and 8 Ir (4 at 2.72 and 4 at 2.74 Å) [cuboctahedron]", "Ir2": "10 Ir at 2.69 to 2.74 Å and 2 Al at 2.70 Å [cuboctahedron]", "Ir3": "10 Ir at 2.67 to 2.74 Å and 2 Al at 2.76 Å [cuboctahedron]", "Al": "12 Ir (8 at 2.70 and 4 at 2.76 Å) [cuboctahedron]"}, "shortest_distances_of_other_pairs_Å": {"Al–Al": 3.8}, "lowest_mixture_of_other_formulas": [{"formula": "Ir", "share_of_atoms": 0.667}, {"formula": "IrAl", "space_group": "Pm-3m", "share_of_atoms": 0.333, "formation_energy_eV_per_atom": -1.037, "structure_is_from": "the Materials Project"}], "energy_above_that_mixture_meV_per_atom": 84}, "notes_on_the_results": {"notes": ["No lower state came from starting with parallel or opposed spins."]}, "run_times": {"relaxation_and_ground_state": ["The learned potential PET-MAD, first guess at the structure, which DFT may not use (6 atoms): 11 s on 4 vCPUs (AMD EPYC).", "r²SCAN single point, 12 runs: from 4 s (6 atoms, 400 k-points, light settings) to 41 s (12 atoms, 200 k-points, spin-polarised, light settings) on 4 vCPUs, summing to 3.5 min.", "r²SCAN relaxation (6 atoms, 480 k-points, 5 steps): 10 s on 4 vCPUs (AMD EPYC).", "r²SCAN relaxation (6 atoms, 972 k-points, 4 steps): 6 s on 16 vCPUs (AMD EPYC).", "r²SCAN single point with band energies (6 atoms, 540 k-points, bands at 375 k-points): 11 s on 16 vCPUs (Intel Xeon).", "r²SCAN single point with density of states (6 atoms, 256 k-points, 2,048-point k-mesh for the density of states): 17 s on 4 vCPUs (Intel Xeon).", "r²SCAN+SOC single point with density of states (6 atoms, 256 k-points, 2,048-point k-mesh for the density of states): 46 s on 16 vCPUs (Intel Xeon).", "Together these used 33 vCPU-minutes."]}}